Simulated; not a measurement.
{"formula": "Au2Ga2SeS3", "space_group": "C2", "property": "band gap under pressure", "method": {"name": "r²SCAN, from cells of slightly less and more volume with the shape and atoms relaxed, at 0 K", "program": "dft", "known_error": "In our tests of r²SCAN on nine mostly stiff crystals without moments, the gap's dE/d ln V was on average 1.0 eV from the measured one and its dE/dP 7 meV per GPa, though a soft crystal's error per GPa can be many times that."}, "notes": ["The slopes leave out spin–orbit coupling, which can change them.", "The remaining notes are on the crystal's structure and ground state.", "The gap in r²SCAN is typically 20 to 30% too narrow, by our tests."], "caution": "Some of these results are doubtful; see the notes after them.", "values": {"gap_slope_with_pressure_meV_per_GPa": null, "gap_slope_with_log_volume_eV": null, "least_direct_gap_slope_with_log_volume_eV": null, "hydrostatic_bulk_modulus_GPa": 31.7}, "structure": {"cell": {"a": 11.55, "b": 5.893, "c": 5.973, "beta": 118.02}, "sites": [["Au", "4c", 0.1381, 0, 0.9111], ["Ga", "4c", 0.1252, 0.6485, 0.3645], ["Se", "2a", 0, 0.4197, 0], ["S", "2b", 0, 0.8687, 0.5], ["S", "4c", 0.2265, 0.3803, 0.6779]], "relaxed_in": "r²SCAN", "starting_structure": "a calculated one from the Open Quantum Materials Database"}, "ground_state": {"method": "r²SCAN", "program": "dft", "energy_above_hull_meV_per_atom": 100, "band_gap_eV": 1.64, "band_gap_with_spin_orbit_eV": 1.6, "magnetic_order": "none"}, "notes_on_the_results": {"notes": ["With 2% less and more volume (steps of 0.02 in ln V), and the shape and atoms relaxed, the pressure changes by +0.70 and −0.57 GPa, which is a bulk modulus of 31.7 GPa. Each 1% of volume changes a by 0.07%, b by 0.71% and c by 0.57%, and the angles too.", "The r²SCAN gap changes by −66 meV when squeezed and by +36 meV when stretched. Those make no single slope. The squeezed side alone gives a dE/d ln V of 3.32 eV and the stretched side 1.81, and neither counts as a result.", "The least direct gap changes by −165 meV when squeezed and by +90 meV when stretched. Those make no single slope. The squeezed side alone gives a dE/d ln V of 8.27 eV and the stretched side 4.50, and neither counts as a result.", "A small strain leads to a lower energy, so the structure may be unstable, and these results are for it with its symmetry kept.", "The remaining notes are on the crystal's structure and ground state.", "The crystal's relaxation moved far from the starting structure."]}, "run_times": {"this_property": ["r²SCAN relaxation in a fixed cell, 9 runs (8 atoms, 245 k-points): from 11 s (4 steps) to 40 s (5 steps) on 16 vCPUs, summing to 3.6 min.", "r²SCAN single point with band energies, 3 runs (8 atoms, 60 k-points, bands at 65 k-points): 27 to 28 s each on 4 vCPUs (Intel Xeon), summing to 82 s.", "Together these used 63 vCPU-minutes."]}}